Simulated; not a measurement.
{"formula": "KPbCrCl6", "space_group": "P312", "property": "magnetic ground state among collinear orders", "method": {"name": "r²SCAN+U+rVV10 (U = 1 eV on Cr)", "program": "dft", "known_error": "On oxides and halides with a U in our tests, it told rightly whether a magnet has a net moment or is an antiferromagnet in 158 of 184, missed measured ordered moments by 0.3 μB on average, and gave an order to 10 of 11 that really have none. Its competing phases and elements may have used any of our builds. Put on one zero, their energies agreed within 0.13 meV per atom in nine of ten, but about one magnetic run in fifty ended in another state."}, "notes": ["The moments are spins alone, and a site's is that within a sphere whose radius is about 0.4 of its atom's shortest bond.", "The values with spin–orbit coupling rest on a further run, with no atom moved and the spins started along c. All the others leave it out.", "In our tests on five chlorides and bromides, the gap in r²SCAN with a U was up to 1.5 eV too narrow."], "caution": "Some of these results are doubtful; see the notes after them.", "structure": {"cell": {"a": 6.927, "c": 6.296}, "sites": [["K", "1a", 0, 0, 0], ["Pb", "1d", "1/3", "2/3", 0.5], ["Cr", "1f", "2/3", "1/3", 0.5], ["Cl", "6l", 0.3922, 0.0551, 0.7215]], "relaxed_in": "r²SCAN+U+rVV10 (U = 1 eV on Cr)", "starting_structure": "a calculated one from the Alexandria database"}, "values": {"magnetic_order": "antiferromagnetic", "kind_of_order_is_decided_in_this_method": true, "net_moment_μB_per_formula_unit": 0.0, "site_moments_μB": {"Cr": [2.74, -2.74]}, "with_spin_orbit": {"sizes_of_spin_moments_μB": {"Cr": 2.74}}, "without_it_on_the_same_k_points": {"sizes_of_spin_moments_μB": {"Cr": 2.74}}, "list_of_orders": [{"order": "the ground state's order (spins opposed in all of the Cr–Cr pairs at 6.30 Å and 2/3 at 6.93 Å)", "energy_meV_per_magnetic_atom": -1.0}, {"order": "spins opposed in none of the Cr–Cr pairs at 6.30 Å and 2/3 at 6.93 Å", "energy_meV_per_magnetic_atom": -0.9}, {"order": "spins opposed in all of the Cr–Cr pairs at 6.30 Å and none at 6.93 Å", "energy_meV_per_magnetic_atom": -0.2}, {"order": "parallel spins", "energy_meV_per_magnetic_atom": 0}]}, "ground_state": {"method": "r²SCAN+U+rVV10", "program": "dft", "energy_above_hull_meV_per_atom": 58}, "notes_on_the_results": {"notes": ["By their coarse meshes of k-points, the list's energies can be several meV off.", "Spins are opposed in all of the Cr–Cr pairs at 6.30 Å and in 2/3 at 6.93 Å. The spins form alternating (101) layers, 4.3 Å apart. With its spins parallel, the net moment is 3.00 μB per formula unit, which counts the spin outside the spheres too.", "This is the lowest state found from five collinear starts. The list's distances and energies, per Cr, are from rougher runs with fewer k-points, on the structure relaxed from parallel spins. With the full k-points, and relaxed only where that promised a gain, this state lies 1.0 meV per Cr below parallel spins. Relaxing this order promised next to no gain, so its structure is the one to which the parallel start relaxed. The list leaves out the state without moments, which lies at +3234."]}}